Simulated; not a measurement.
{"formula": "C6H7ClN2O3", "space_group": "P2_1/c", "property": "band gap", "method": {"name": "HSE06, without phonons or spin–orbit coupling, but for the values that name the coupling", "program": "dft", "known_error": ""}, "notes": ["HSE06's band edges were sought on its k-mesh, at points where the ground state's bands lie at or near their edges, and where its own levels pointed to a narrower gap. So a place that symmetry doesn't fix is usually taken from those bands, and is only rough.", "Coordinates of k are in the reciprocal axes of the conventional cell."], "structure": {"cell": {"a": 10.098, "b": 7.049, "c": 12.249, "beta": 120.66}, "sites": [["C", "4e", 0.1493, 0.0855, 0.005], ["C", "4e", 0.2034, 0.108, 0.1318], ["C", "4e", 0.2375, 0.7276, 0.5343], ["C", "4e", 0.2795, 0.5427, 0.7165], ["C", "4e", 0.294, 0.7145, 0.663], ["C", "4e", 0.3392, 0.1583, 0.3897], ["H", "4e", 0.0874, 0.1973, 0.936], ["H", "4e", 0.1229, 0.5865, 0.3599], ["H", "4e", 0.1824, 0.2419, 0.1638], ["H", "4e", 0.222, 0.2107, 0.3489], ["H", "4e", 0.2446, 0.6436, 0.9899], ["H", "4e", 0.393, 0.1379, 0.4914], ["H", "4e", 0.4079, 0.2456, 0.8686], ["O", "4e", 0.337, 0.5283, 0.8392], ["O", "4e", 0.3874, 0.4834, 0.1817], ["O", "4e", 0.4227, 0.6212, 0.3522], ["N", "4e", 0.1682, 0.5794, 0.4592], ["N", "4e", 0.3729, 0.6191, 0.238], ["Cl", "4e", 0.0309, 0.5117, 0.1819]], "relaxed_in": "r²SCAN+rVV10", "starting_structure": "a measured one from the Crystallography Open Database"}, "values": {"band_gap_eV": 3.14, "gap_type": "indirect, but nearly direct", "valence_top_at": "Γ", "conduction_bottom_at": "zone-boundary point k = (0.5, 0.5, 0)", "least_direct_gap_eV": 3.17, "least_direct_gap_at": "near k = (0.47, 0.33, −0.11)", "band_gap_with_spin_orbit_eV": 3.12}, "ground_state": {"method": "r²SCAN+rVV10", "program": "dft", "energy_above_hull_meV_per_atom": 419, "band_gap_eV": 2.17, "magnetic_order": "none"}, "notes_on_the_results": {"notes": ["The gap with spin–orbit coupling is HSE06's, less the 0.02 eV that the coupling takes from the gap in r²SCAN on this structure.", "The remaining notes are on the crystal's structure and ground state.", "Its volume ends 7% smaller than in the measured structure from which it began. The calculation leaves out thermal and zero-point expansion."]}, "run_times": {"this_property": ["HSE06 single point with band energies (76 atoms, 18 k-points, bands at 7 k-points): 58 s on 32 vCPUs (Intel Xeon).", "r²SCAN single point, 2 runs (76 atoms): 12 s (18 k-points) and 23 s (54 k-points) on 16 vCPUs (Intel Xeon).", "r²SCAN single point with band energies, 2 runs (76 atoms, 18 k-points): 25 s (bands at 59 k-points) and 28 s (bands at 35 k-points) on 16 vCPUs (Intel Xeon).", "r²SCAN+SOC single point with band energies (76 atoms, 18 k-points, with a search for the band edges over many further k-points): 49 s on 16 vCPUs (Intel Xeon).", "Together these used 67 vCPU-minutes.", "Of these, the runs added for a study of the band edges with spin–orbit coupling (methods run: r²SCAN, r²SCAN+SOC) used 37 vCPU-minutes.", "A calculation may also rest on runs that weren't added for it."]}}